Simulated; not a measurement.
{"formula": "C20H30Cl2O2P2Pt", "space_group": "P-1", "property": "band gap", "method": {"name": "HSE06, without phonons or spin–orbit coupling, but for the values that name the coupling", "program": "dft", "known_error": "In our tests on crystals of molecules or rare-gas atoms, HSE06's gap was 2 to 4.6 eV narrower than our G₀W₀'s and 3.8 narrower than one measured band gap, though 0.3 above one edge of absorption."}, "notes": ["If this gap lies between the filled and the empty d levels of Pt, excitations within that shell can absorb light far below it.", "HSE06's band edges were sought on its k-mesh, at points where the ground state's bands lie at or near their edges, and where its own levels pointed to a narrower gap. So a place that symmetry doesn't fix is usually taken from those bands, and is only rough.", "The change that spin–orbit coupling makes to the gap is from HSE06 made self-consistent with it.", "Coordinates of k are in the reciprocal axes of the conventional cell."], "structure": {"cell": {"a": 7.869, "b": 7.752, "c": 9.385, "alpha": 100.65, "beta": 102.79, "gamma": 97.73}, "sites": [["Pt", "1a", 0, 0, 0], ["H", "2i", 0.0228, 0.3709, 0.4888], ["H", "2i", 0.1026, 0.2978, 0.736], ["H", "2i", 0.1565, 0.7054, 0.8516], ["H", "2i", 0.1417, 0.4585, -0.0045], ["H", "2i", 0.1776, 0.6447, 0.2604], ["H", "2i", 0.2814, 0.0612, 0.7743], ["H", "2i", 0.3028, 0.9767, 0.3148], ["H", "2i", 0.2956, 0.3149, 0.9708], ["H", "2i", 0.282, 0.568, 0.4181], ["H", "2i", 0.3789, 0.9009, 0.5621], ["H", "2i", 0.3702, 0.5483, 0.0415], ["H", "2i", 0.4117, 0.6801, 0.3193], ["H", "2i", 0.4207, 0.5459, 0.7489], ["H", "2i", 0.4819, 0.2244, 0.1921], ["H", "2i", 0.4944, 0.3438, 0.376], ["C", "2i", 0.1049, 0.2714, 0.5056], ["C", "2i", 0.1488, 0.2285, 0.6448], ["C", "2i", 0.1621, 0.1828, 0.3862], ["C", "2i", 0.2488, 0.0964, 0.6661], ["C", "2i", 0.2613, 0.049, 0.4076], ["C", "2i", 0.2737, 0.4333, 0.0426], ["C", "2i", 0.3038, 0.0063, 0.5469], ["C", "2i", 0.2958, 0.41, 0.2035], ["C", "2i", 0.2897, 0.5858, 0.3067], ["C", "2i", 0.4729, 0.3524, 0.2588], ["P", "2i", 0.1061, 0.2398, 0.2054], ["O", "2i", 0.0446, 0.6406, 0.7806], ["Cl", "2i", 0.2791, 0.9235, 0.0265]], "relaxed_in": "r²SCAN+rVV10", "starting_structure": "a measured one from the Crystallography Open Database"}, "values": {"band_gap_eV": 4.24, "gap_type": "indirect", "valence_top_at": "zone-boundary point k = (0, 0.5, −0.5)", "conduction_bottom_at": "near k = (0.12, −0.08, 0.2)", "least_direct_gap_eV": 4.29, "least_direct_gap_at": "zone-boundary point k = (0, 0.5, −0.5)", "band_gap_with_spin_orbit_eV": 4.18, "least_direct_gap_with_spin_orbit_eV": 4.22}, "ground_state": {"method": "r²SCAN+rVV10", "program": "dft", "energy_above_hull_meV_per_atom": 99, "band_gap_eV": 3.18, "band_gap_with_spin_orbit_eV": 3.03, "magnetic_order": "none"}, "notes_on_the_results": {"notes": ["The remaining notes are on the crystal's structure and ground state.", "Its volume ends 7% smaller than in the measured structure from which it began. The calculation leaves out thermal and zero-point expansion."]}, "run_times": {"this_property": ["HSE06 single point with band energies, 2 runs (57 atoms): 24 s (12 k-points, bands at 8 k-points) and 38 s (8 k-points, bands at 3 k-points) on 16 vCPUs.", "HSE06+SOC single point with band energies (57 atoms, 8 k-points, bands at 3 k-points): 4.1 min on 32 vCPUs (Intel Xeon).", "Together these used 2.5 vCPU-hours."]}}